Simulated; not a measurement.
{"formula": "NdOCl", "space_group": "P4/nmm", "property": "phonon spectrum", "method": {"name": "harmonic phonons by finite displacements in r²SCAN", "program": "Our DFT code for the forces and phonopy 4.13 for the interpolation, with our own scripts for the force constants and sums", "known_error": "In our tests of r²SCAN on insulators without moments, the highest optical frequency at Γ, without any longitudinal shift, was typically 1.3% from the measured one (91 crystals) and the entropy at 298 K 1.2% (62), with nine in ten within about 6 and 4%, but one soft polar mode was 30% too low."}, "notes": ["The force constants are from frozen waves at 15 distinct wavevectors, on a superlattice that is at least 21 Å across.", "The LO–TO splitting is from Born charges and ε∞ found by perturbation theory in our DFT code with r²SCAN.", "The optical frequencies at Γ are without the shift of the longitudinal modes.", "The sums over the modes are given whether or not the crystal survives to each temperature, and leave out anharmonicity and thermal expansion.", "The sums also lack the part of the 4f electrons that are held in the core.", "An instability between the calculated wavevectors could be missed, as could a weak one to a uniform strain.", "The Debye temperature is that of a Debye spectrum with the same mean frequency, and can lie far from the usual one, which rests on the sound waves.", "The dispersion's lines are in the reciprocal axes of the conventional cell, and run from Γ up to the wave that doubles the primitive cell. A point with * is interpolated, which is least sure for the lowest branches, and can make a real mode imaginary. At ζ = 0 the longitudinal modes have their shift for that direction.", "Our tests of these vibrations against measurement had no crystal with a partly filled 4f shell in the core.", "The remaining notes are on the crystal's structure and ground state.", "Nd is calculated as trivalent, with its 4f electrons held in the core, so their moment and levels are left out. Its PAW file is pslibrary's, regenerated with an added f projector that was set by agreement with VASP.", "The gap in r²SCAN is usually too narrow, but the 4f levels that are left out, above all Pr's and Tb's, can really lie inside a wide gap, and make the real one narrower still."], "values": {"has_imaginary_modes": false, "highest_frequency_cm-1": 567, "optical_frequencies_at_gamma_cm-1": [109, 109, 122, 122, 158, 182, 182, 185, 217, 348, 348, 368, 481, 481, 486], "highest_longitudinal_frequency_at_gamma_cm-1": 551, "frequencies_at_zone_boundary_cm-1": {"Z": [41, 41, 76, 98, 98, 126, 126, 153, 181, 181, 215, 237, 348, 348, 368, 481, 481, 552], "M": [87, 87, 125, 125, 127, 127, 187, 187, 194, 194, 206, 206, 326, 326, 341, 341, 567, 567], "R": [91, 91, 105, 105, 117, 117, 146, 146, 201, 201, 206, 206, 386, 386, 422, 422, 498, 498], "X": [102, 102, 105, 105, 132, 132, 147, 147, 187, 187, 203, 203, 384, 384, 422, 422, 504, 504], "A": [106, 106, 115, 115, 130, 130, 185, 185, 193, 193, 203, 203, 326, 326, 342, 342, 559, 559]}, "dispersion_cm-1": {"(ζ, 0, 0)": {"ζ = 0": [0, 0, 0, 109, 122, 122, 144, 158, 182, 182, 185, 217, 348, 368, 481, 481, 486, 509], "ζ = 1/8*": [26, 32, 52, 113, 121, 134, 141, 155, 180, 184, 185, 215, 355, 367, 460, 477, 500, 508], "ζ = 1/4": [54, 62, 93, 118, 122, 135, 149, 160, 172, 182, 189, 212, 366, 372, 434, 465, 504, 507], "ζ = 3/8*": [81, 86, 113, 113, 130, 134, 141, 161, 180, 184, 195, 208, 370, 396, 406, 446, 504, 505], "ζ = 1/2": [102, 102, 105, 105, 132, 132, 147, 147, 187, 187, 203, 203, 384, 384, 422, 422, 504, 504]}, "(ζ, ζ, 0)": {"ζ = 0": [0, 0, 0, 109, 122, 122, 144, 158, 182, 182, 185, 217, 348, 368, 481, 481, 486, 509], "ζ = 1/8*": [37, 42, 72, 107, 129, 136, 147, 150, 181, 184, 185, 215, 343, 366, 451, 464, 510, 518], "ζ = 1/4": [75, 82, 99, 116, 128, 139, 152, 166, 178, 187, 191, 214, 332, 361, 408, 418, 532, 539], "ζ = 3/8*": [90, 94, 113, 115, 126, 135, 170, 182, 188, 195, 200, 210, 327, 349, 358, 363, 556, 559], "ζ = 1/2": [87, 87, 125, 125, 127, 127, 187, 187, 194, 194, 206, 206, 326, 326, 341, 341, 567, 567]}, "(0, 0, ζ)": {"ζ = 0": [0, 0, 0, 109, 109, 122, 122, 182, 182, 185, 217, 225, 348, 348, 368, 481, 481, 551], "ζ = 1/8*": [15, 15, 25, 107, 107, 122, 122, 181, 182, 182, 217, 227, 348, 348, 368, 481, 481, 552], "ζ = 1/4*": [28, 28, 49, 104, 104, 123, 123, 171, 182, 182, 216, 231, 348, 348, 368, 481, 481, 552], "ζ = 3/8*": [37, 37, 68, 100, 100, 125, 125, 159, 182, 182, 215, 235, 348, 348, 368, 481, 481, 552], "ζ = 1/2": [41, 41, 76, 98, 98, 126, 126, 153, 181, 181, 215, 237, 348, 348, 368, 481, 481, 552]}}, "density_of_states": {"bin_width_cm-1": 40, "percent_of_modes": [1, 5, 18, 16, 18, 9, 0, 0, 6, 9, 4, 3, 4, 6, 0]}, "mean_frequency_cm-1": 239, "mean_frequency_by_element_cm-1": {"Nd": 139, "O": 418, "Cl": 161}, "debye_temperature_of_the_mean_frequency_K": 459, "widest_gap_cm-1": 89, "branch_groups": [{"branches": 12, "range_cm-1": [0, 237], "kinetic_energy_percent": {"Cl": 49, "Nd": 49}}, {"branches": 6, "range_cm-1": [326, 567], "kinetic_energy_percent": {"O": 96}}], "zero_point_energy_meV_per_atom": 44.5, "vibrational_free_energy_meV_per_atom": {"50 K": 44, "100 K": 41, "200 K": 26, "298 K": 2, "600 K": -113, "1000 K": -323}, "vibrational_entropy_J_per_K_mol_atoms": {"50 K": 2.4, "100 K": 8.6, "200 K": 19.6, "298 K": 27.9, "600 K": 44.0, "1000 K": 56.5}, "isochoric_heat_capacity_J_per_K_mol_atoms": {"50 K": 5.5, "100 K": 12.5, "200 K": 19.1, "298 K": 21.8, "600 K": 24.0, "1000 K": 24.6}, "isochoric_specific_heat_at_298_K_J_per_g_K": 0.334, "mean_on_site_force_constant_N_per_m": {"Nd": 204, "O": 173, "Cl": 59}, "rms_displacement_along_one_axis_at_298_K_Å": {"Nd": 0.072, "O": 0.08, "Cl": 0.107}, "rms_displacement_along_one_axis_at_0_K_Å": {"Nd": 0.032, "O": 0.054, "Cl": 0.057}, "rms_displacement_by_axis_at_298_K_Å": {"Nd": {"c": 0.077, "perpendicular to c": 0.07}, "O": {"c": 0.091, "perpendicular to c": 0.074}, "Cl": {"c": 0.096, "perpendicular to c": 0.113}}}, "measured": ["Measured: standard entropy 94.558 J/(mol K) (298 K).", "Measured: standard entropy 94.558 J/(mol K), or 31.519 J/(K·mol of atoms) (298 K)."], "structure": {"origin_choice": 2, "cell": {"a": 4.051, "c": 6.805}, "sites": [["Nd", "2c", 0.25, 0.25, 0.1739], ["O", "2a", 0.75, 0.25, 0], ["Cl", "2c", 0.25, 0.25, 0.6284]], "relaxed_in": "r²SCAN", "starting_structure": "a measured one from the Crystallography Open Database"}, "ground_state": {"method": "r²SCAN", "program": "our DFT code", "energy_above_hull_meV_per_atom": 0, "magnetic_order_without_4f_moments": "none"}, "notes_on_the_results": {"notes": ["The zone's boundary is listed only where a wave doubles the cell. The softest mode there has 90% of its kinetic energy on Nd, and moves the atoms mostly perpendicular to c."]}, "run_times": {"this_property": ["Our DFT code, r²SCAN single point, 20 runs: from 7 s (6 atoms, 128 k-points) to 30 s (12 atoms, 64 k-points) on 4 vCPUs (AMD EPYC), summing to 6.8 min.", "Our DFT code, r²SCAN single point, 39 runs: from 15 s (24 atoms, 32 k-points) to 88 s (48 atoms, 16 k-points) on 16 vCPUs, summing to 23 min.", "Our DFT code, r²SCAN DFPT permittivity and Born charges with their ground state (6 atoms, 96 k-points, 384-point k-mesh for the field's response in a reduced basis, 864-point k-mesh for the sum of the electric susceptibility): 85 s on 4 vCPUs (AMD EPYC).", "phonopy, phonon spectrum and thermal properties from given force constants (6 atoms): 2 s on 4 vCPUs (AMD EPYC).", "phonopy, phonon density of states from given force constants (6 atoms): 3 s on 4 vCPUs (AMD EPYC).", "phonopy, phonon dispersion from given force constants (6 atoms): 2 s on 4 vCPUs (AMD EPYC).", "Together these used 6.8 vCPU-hours."]}}